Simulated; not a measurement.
{"material": "amorphous SiO₂/largely crystalline HfO₂ with an oxide layer of 50% Mo and 50% Pr", "family": "dipole layers between amorphous silica and largely crystalline hafnia", "design": {"dopant": "Pr", "codopant": "Mo", "share": 50}, "added_cations_1e14_per_cm2": {"Mo": 3.63, "Pr": 3.63}, "method": "Learned potentials made this structure. NEP89 quenched the two films, and PET-MAD relaxed them, and then, with every mass set to 25 u, melted the middle of the stack at 5000 K, held it at 3200 K for 4.5 ps, cooled it to 1400 K in 9 ps and then to 100 K, and relaxed it. r²SCAN in our DFT code at 500 eV (PAW, Γ point, dipole correction) then relaxed it for up to 12 steps, towards 0.12 eV/Å. Atoms tagged 0 stayed where the potentials put them, and those tagged 2 moved as one body. The undoped stacks' and crystalline oxides' values were calculated beforehand in our DFT code, with the same PAW files. A threshold shift is the vacuum step of a blank, which is the same stack with a layer of HfO₂, less this stack's. The learned potential is poor for open 4f shells, so it melted La in place of Pr, and only the DFT relaxation tells the two apart. There Pr is trivalent, with its 4f electrons held in the core, so their levels are left out of the gap.", "check_against_measurements": "This method missed its check: for six elements, differences between mean shifts were 0.32 V off, where 0.25 was allowed and predicting no change gives 0.44. That supports a large change's direction, and not its size. The other quantities are unchecked. No measured shift was compared for Mo. No measured shift was compared for Pr.", "limits": "There is no silicon channel, gate metal or fixed charge, and the layer was put at the interface by hand. The potentials have no explicit long-range electrostatics. PET-MAD's energies favour large dipoles more than r²SCAN's do, so it probably exaggerates differences between layers. The slab's free faces can set its gap. The melt's height is fixed by an assumed volume for each oxide, which the added thickness mostly repeats.", "note": "This is one small glass. Its step scatters from glass to glass by 0.6 to 1.2 V, depending on the layer, so only the mean of many is a prediction. A state's shares are as our DFT code divides it among the atoms, and another division would give other shares.", "caution": "Some of these results are doubtful; see the notes after them.", "zero_of_the_shifts": "The blank only adds HfO₂ to HfO₂, which should shift nothing, yet its vacuum step lies 0.26 ± 0.05 V from that of the stack with no layer, for an unknown cause. So the zero of these shifts is unsure by about that much, and those from the blank were mostly more negative than the measured ones.", "threshold_shift_of_all_cells_V": {"mean": -0.447, "standard_error": 0.077, "cells": 127, "mean_from_the_stack_with_no_layer": -0.185}, "r2SCAN": {"vacuum_step_hafnia_less_silica_eV": -0.055, "slab_gap_eV": 2.438, "highest_filled_state_shares": {"O": 0.95, "Si": 0.0, "Hf": 0.05, "Pr": 0.0, "Mo": 0.0}, "lowest_empty_state_shares": {"O": 0.41, "Si": 0.01, "Hf": 0.0, "Pr": 0.01, "Mo": 0.57}, "threshold_shift_V": -1.589, "largest_force_left_eV_per_angstrom": 0.104, "dopants": {"Mo": {"effective_coordination_number": 3.91, "oxygen_bond_angstrom": 1.775, "share_of_its_oxygens_on_Si": 0.19, "share_of_its_oxygens_on_Hf": 0.25}, "Pr": {"effective_coordination_number": 5.56, "oxygen_bond_angstrom": 2.42, "share_of_its_oxygens_on_Si": 0.19, "share_of_its_oxygens_on_Hf": 0.52}}, "Si_O_Si_bridges": 46, "oxygens_on_one_Si": 5, "O_O_bonds": 0}, "structure_from_the_learned_potentials": {"cell_angstrom": [10.5, 10.5, 30.0], "elements": "O Si Si O O Si Si O O Si O O Si O O O O O Si O O O O O O O O O Si O O Si O O O Si Si O O O Si O O O Si O O Si O O Si Si Si O Si O O O O Si O O Si Si Si O Si Si O O O O O O Hf O Hf Hf O O O O Hf Hf O Hf O O O O O O Hf Hf O O Hf Hf O O Hf O O Hf Hf O O O O Hf Hf O O Hf O O Hf O O O O O Hf O O Hf O Hf O Hf O O O O Hf O O O Hf O O O O Hf O Pr Pr O Pr O O O O O O O O O O O O Mo Pr O O Mo Mo Mo O O", "tags": "01110100000101101000111101010101000000001111011110100011100101011101100111221122212122111222121122112212222111121121112212121211122222121122112111111111111111111111111111", "positions_angstrom": [[0.079, 10.281, 7.666], [4.768, 5.841, 13.29], [9.892, 7.674, 9.233], [0.808, 3.978, 9.851], [1.404, 2.57, 7.462], [7.018, 3.34, 9.109], [5.028, 10.358, 7.03], [2.867, 2.865, 5.352], [10.083, 4.404, 7.686], [9.795, 4.608, 6.074], [2.537, 8.238, 8.434], [9.569, 6.137, 9.83], [1.362, 2.436, 5.84], [8.925, 7.867, 12.687], [7.869, 1.829, 11.811], [9.0, 10.304, 5.507], [8.855, 8.939, 8.967], [5.268, 10.115, 8.609], [1.043, 3.939, 8.262], [8.203, 4.44, 5.723], [0.072, 8.194, 10.621], [5.886, 7.614, 9.906], [9.267, 4.197, 11.595], [1.612, 10.168, 10.173], [4.459, 1.349, 6.726], [2.493, 7.502, 10.842], [0.972, 0.906, 5.45], [4.025, 9.383, 10.594], [0.024, 10.211, 6.028], [2.215, 0.928, 12.16], [4.045, 9.175, 6.497], [6.453, 1.277, 11.218], [6.815, 3.069, 7.506], [0.403, 8.743, 5.507], [2.076, 5.134, 7.867], [9.358, 0.05, 8.718], [3.682, 5.298, 8.089], [0.218, 3.483, 5.314], [10.279, 6.094, 5.624], [7.656, 1.917, 5.387], [5.576, 5.994, 10.174], [10.453, 10.117, 12.336], [8.539, 2.989, 9.571], [8.499, 0.314, 17.188], [0.621, 7.326, 6.247], [4.13, 5.494, 9.636], [4.594, 4.334, 13.903], [5.503, 9.248, 9.96], [6.545, 10.184, 10.8], [2.228, 7.192, 6.036], [0.69, 0.595, 11.259], [4.264, 2.882, 6.198], [7.805, 0.562, 6.252], [8.265, 0.832, 7.797], [9.156, 2.523, 11.05], [6.082, 2.29, 9.974], [6.65, 4.918, 9.544], [6.435, 10.212, 6.248], [4.238, 3.925, 7.455], [1.978, 6.832, 12.199], [4.31, 6.599, 7.335], [0.94, 5.634, 11.82], [3.308, 7.849, 7.045], [10.406, 5.03, 10.727], [2.588, 8.873, 9.972], [9.784, 0.759, 10.075], [7.058, 3.302, 5.935], [10.301, 8.528, 12.21], [3.267, 6.404, 13.082], [5.545, 3.432, 5.318], [0.199, 7.421, 7.832], [0.139, 2.125, 11.651], [9.172, 4.03, 17.245], [5.592, 5.776, 11.814], [4.259, 3.754, 23.161], [0.377, 3.756, 24.635], [5.953, 9.018, 20.593], [3.339, 7.211, 19.248], [5.674, 5.508, 22.678], [3.144, 5.503, 22.873], [2.818, 0.252, 24.683], [4.676, 9.084, 19.054], [6.922, 2.003, 24.261], [0.751, 5.514, 20.544], [8.396, 5.504, 22.873], [6.923, 9.002, 24.261], [9.913, 5.646, 19.029], [7.07, 3.737, 20.742], [7.368, 5.544, 18.978], [8.068, 7.252, 24.685], [5.628, 3.756, 24.633], [5.671, 2.006, 22.676], [0.733, 2.01, 20.559], [1.674, 9.001, 24.262], [7.28, 9.016, 18.925], [6.958, 8.91, 15.933], [1.673, 5.502, 24.263], [4.26, 7.254, 23.162], [8.488, 0.23, 14.414], [7.089, 0.257, 20.776], [1.673, 2.003, 24.261], [0.377, 0.256, 24.634], [9.819, 9.017, 19.087], [9.51, 3.754, 23.161], [9.509, 7.255, 23.161], [0.376, 7.258, 24.637], [0.422, 2.007, 22.677], [4.524, 3.741, 20.897], [9.798, 0.237, 21.043], [8.568, 3.71, 19.285], [5.982, 5.503, 20.533], [3.146, 9.002, 22.873], [5.24, 1.332, 12.328], [8.561, 7.309, 19.39], [8.068, 0.252, 24.684], [2.166, 2.03, 19.014], [8.612, 0.273, 19.36], [1.836, 3.757, 20.769], [2.818, 7.25, 24.686], [3.145, 2.005, 22.872], [1.837, 7.266, 20.735], [8.395, 9.004, 22.873], [3.285, 3.737, 19.248], [2.819, 3.753, 24.686], [1.791, 0.206, 20.727], [9.509, 0.254, 23.16], [3.5, 0.042, 17.167], [3.242, 0.251, 19.268], [7.329, 1.972, 18.926], [4.258, 0.254, 23.16], [5.626, 0.258, 24.634], [0.424, 5.508, 22.678], [8.395, 2.005, 22.871], [5.626, 7.257, 24.636], [0.702, 8.974, 20.548], [0.423, 9.007, 22.677], [2.067, 8.938, 18.831], [4.538, 7.246, 20.967], [6.924, 5.502, 24.262], [5.674, 9.007, 22.678], [9.803, 7.264, 21.04], [9.788, 3.805, 20.965], [8.069, 3.752, 24.685], [5.955, 1.989, 20.541], [6.049, 4.584, 16.139], [7.966, 5.969, 13.08], [2.177, 8.852, 16.388], [7.078, 7.274, 20.811], [5.798, 0.235, 17.278], [4.746, 5.589, 18.926], [8.562, 7.059, 17.222], [9.081, 5.565, 14.971], [4.703, 1.83, 18.948], [3.637, 9.924, 14.1], [5.849, 6.59, 14.212], [0.786, 6.139, 16.6], [2.22, 5.469, 19.016], [3.363, 2.122, 14.428], [9.835, 1.981, 19.136], [5.695, 1.976, 15.665], [3.749, 7.405, 17.13], [9.633, 5.672, 16.688], [5.965, 6.825, 16.888], [10.232, 8.957, 15.729], [3.657, 3.639, 16.923], [4.8, 3.482, 15.61], [3.632, 0.914, 13.229], [8.629, 9.724, 15.762], [4.517, 0.266, 21.014], [1.086, 7.891, 13.044]]}, "structure_after_r2SCAN": {"cell_angstrom": [10.5, 10.5, 30.0], "elements": "O Si Si O O Si Si O O Si O O Si O O O O O Si O O O O O O O O O Si O O Si O O O Si Si O O O Si O O O Si O O Si O O Si Si Si O Si O O O O Si O O Si Si Si O Si Si O O O O O O Hf O Hf Hf O O O O Hf Hf O Hf O O O O O O Hf Hf O O Hf Hf O O Hf O O Hf Hf O O O O Hf Hf O O Hf O O Hf O O O O O Hf O O Hf O Hf O Hf O O O O Hf O O O Hf O O O O Hf O Pr Pr O Pr O O O O O O O O O O O O Mo Pr O O Mo Mo Mo O O", "tags": "01110100000101101000111101010101000000001111011110100011100101011101100111221122212122111222121122112212222111121121112212121211122222121122112111111111111111111111111111", "positions_angstrom": [[0.079, 10.281, 7.666], [4.792, 5.793, 13.166], [9.901, 7.717, 9.241], [0.779, 3.994, 9.847], [1.404, 2.57, 7.462], [6.99, 3.369, 9.097], [5.028, 10.358, 7.03], [2.867, 2.865, 5.352], [10.083, 4.404, 7.686], [9.795, 4.608, 6.074], [2.537, 8.238, 8.434], [9.574, 6.183, 9.828], [1.362, 2.436, 5.84], [8.96, 8.113, 12.772], [7.723, 1.978, 11.854], [9.0, 10.304, 5.507], [8.835, 8.939, 8.931], [5.268, 10.115, 8.609], [1.043, 3.939, 8.262], [8.203, 4.44, 5.723], [0.035, 8.252, 10.643], [5.903, 7.651, 9.868], [9.196, 4.35, 11.606], [1.622, 10.188, 10.124], [4.459, 1.349, 6.726], [2.464, 7.513, 10.797], [0.972, 0.906, 5.45], [4.027, 9.383, 10.599], [0.024, 10.211, 6.028], [2.176, 1.3, 11.827], [4.045, 9.175, 6.497], [6.371, 1.343, 11.198], [6.815, 3.069, 7.506], [0.403, 8.743, 5.507], [2.076, 5.134, 7.867], [9.358, 0.05, 8.718], [3.682, 5.298, 8.089], [0.218, 3.483, 5.314], [10.279, 6.094, 5.624], [7.656, 1.917, 5.387], [5.589, 6.032, 10.103], [10.679, 10.196, 12.36], [8.493, 3.026, 9.622], [8.553, 0.271, 16.749], [0.621, 7.326, 6.247], [4.127, 5.51, 9.627], [4.636, 4.256, 13.649], [5.504, 9.279, 9.97], [6.532, 10.25, 10.795], [2.228, 7.192, 6.036], [0.656, 0.696, 11.173], [4.264, 2.882, 6.198], [7.805, 0.562, 6.252], [8.265, 0.832, 7.797], [9.01, 2.712, 11.169], [6.022, 2.333, 9.929], [6.646, 4.966, 9.438], [6.435, 10.212, 6.248], [4.238, 3.925, 7.455], [1.992, 6.838, 12.163], [4.31, 6.599, 7.335], [0.958, 5.638, 11.797], [3.308, 7.849, 7.045], [10.407, 5.076, 10.717], [2.582, 8.901, 9.961], [9.824, 0.69, 10.061], [7.058, 3.302, 5.935], [10.372, 8.633, 12.248], [3.306, 6.394, 12.992], [5.545, 3.432, 5.318], [0.199, 7.421, 7.832], [-0.045, 2.183, 11.643], [9.439, 4.001, 16.855], [5.643, 5.791, 11.718], [4.406, 3.751, 22.704], [0.524, 3.754, 24.179], [6.074, 9.0, 20.15], [3.461, 7.206, 18.796], [5.821, 5.506, 22.221], [3.292, 5.501, 22.416], [2.966, 0.25, 24.227], [4.816, 9.091, 18.586], [7.069, 2.0, 23.805], [0.886, 5.522, 20.089], [8.543, 5.501, 22.417], [7.07, 8.999, 23.805], [10.102, 5.757, 18.516], [7.208, 3.721, 20.28], [7.524, 5.529, 18.511], [8.215, 7.249, 24.228], [5.775, 3.754, 24.176], [5.818, 2.004, 22.219], [0.863, 1.999, 20.11], [1.821, 8.998, 23.806], [7.391, 8.998, 18.478], [7.03, 8.848, 15.525], [1.82, 5.5, 23.807], [4.407, 7.251, 22.706], [8.492, 0.239, 14.024], [7.22, 0.247, 20.317], [1.82, 2.0, 23.805], [0.524, 0.254, 24.178], [9.942, 9.026, 18.648], [9.657, 3.751, 22.705], [9.656, 7.252, 22.705], [0.524, 7.255, 24.181], [0.57, 2.005, 22.221], [4.673, 3.732, 20.45], [9.935, 0.237, 20.592], [8.686, 3.646, 18.812], [6.14, 5.489, 20.094], [3.293, 9.0, 22.417], [5.132, 1.393, 12.253], [8.705, 7.326, 18.946], [8.216, 0.25, 24.227], [2.287, 2.029, 18.584], [8.744, 0.256, 18.922], [1.963, 3.756, 20.342], [2.965, 7.248, 24.229], [3.292, 2.002, 22.416], [1.979, 7.264, 20.298], [8.542, 9.001, 22.416], [3.4, 3.727, 18.834], [2.966, 3.75, 24.23], [1.922, 0.198, 20.273], [9.656, 0.252, 22.703], [3.59, 0.021, 16.726], [3.357, 0.245, 18.802], [7.452, 1.959, 18.467], [4.405, 0.252, 22.704], [5.774, 0.255, 24.177], [0.571, 5.505, 22.222], [8.542, 2.002, 22.415], [5.774, 7.254, 24.18], [0.84, 8.968, 20.102], [0.57, 9.004, 22.221], [2.179, 8.918, 18.388], [4.681, 7.258, 20.507], [7.071, 5.5, 23.806], [5.821, 9.004, 22.222], [9.946, 7.256, 20.586], [9.92, 3.826, 20.462], [8.216, 3.75, 24.229], [6.078, 1.975, 20.094], [6.171, 4.44, 15.869], [7.947, 6.174, 12.952], [2.267, 8.825, 15.955], [7.222, 7.257, 20.36], [5.936, 0.125, 16.923], [4.899, 5.596, 18.49], [8.716, 7.105, 16.792], [9.102, 5.524, 14.674], [4.837, 1.793, 18.497], [3.296, 9.994, 13.759], [5.852, 6.555, 14.096], [0.939, 6.174, 16.077], [2.355, 5.463, 18.581], [3.192, 2.195, 14.27], [9.964, 1.945, 18.68], [5.651, 1.834, 15.285], [3.875, 7.374, 16.707], [9.812, 5.686, 16.348], [6.108, 6.73, 16.59], [10.359, 9.051, 15.318], [3.71, 3.628, 16.62], [4.877, 3.4, 15.346], [3.464, 1.046, 13.028], [8.697, 9.687, 15.328], [4.652, 0.252, 20.558], [1.128, 7.888, 13.032]]}, "notes_on_the_results": {"known_limit": "Where our DFT code holds a lanthanide's 4f shell in the core, it uses pslibrary's PAW files with an added f projector. That projector was set by agreement with VASP, so a repeat in VASP isn't wholly independent. "}, "run_times": ["melt and quench of 2 cells with the learned potential PET-MAD, 64 runs (170 atoms): 4,188 to 8,327 s each on 4 vCPUs (AMD EPYC).", "r²SCAN relaxation in our DFT code, 128 runs (170 atoms): 178 to 1,289 s each on 16 vCPUs (AMD EPYC, Intel Xeon).", "HSE06 single point in our DFT code, 4 runs (170 atoms): 519 to 1,327 s each on 16 vCPUs (AMD EPYC, Intel Xeon)."]}